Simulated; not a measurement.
{"series": "Ions by the loss of Cl from M(iPr)Cl3, in the gas", "what_changes": "the central atom, M", "about": "These values are gathered from the members' own records, and the series may have further members that aren't given here. A pair of members is compared in the methods that have both. The methods disagree on it if two put it in opposite orders, each by more than any stated margin, and it's otherwise too close to tell if one is within that margin. Signs are counted likewise. A percentage is null where the mean size is within the margin. Agreement between methods doesn't show that they're right.", "quantities": [{"quantity": "the threshold at 0 K of dissociative attachment, with the electron on what is lost, in eV", "methods_and_checks": ["A threshold is the least energy that an electron has to bring for the parts at rest, with no barrier or resonance calculated, and a negative one means that the step gives out energy. Single points in PySCF, in a triple-zeta basis with diffuse functions (quadruple zeta for CCSD(T)), on ωB97X-D3(BJ) structures, with a shared spin–orbit shift and, unless the value is vertical, zero-point energy. A member may never have been made. Each ion has the lowest form that any start reached. Other isomers weren't searched for, and may lie lower. Thresholds of attachment aren't checked against measurements."], "members": [{"member": "e⁻ + Ti(iPr)Cl3 → Ti(iPr)Cl2 + Cl⁻", "note": "Ti(iPr)Cl2 has 1 further Ti–C contact at a bonding distance (2.43 Å) and 1 further Ti–H contact at a bonding distance (2.06 Å). ωB97M-V is 0.36 eV from CCSD(T) for this value, so the main value is unsure.", "ωB97M-V": 0.54, "PBE0-D3(BJ)": 0.7, "r²SCAN-D4": 0.94, "B2GP-PLYP-D3(BJ)": 0.94, "CCSD(T)": 0.9}, {"member": "e⁻ + Zr(iPr)Cl3 → Zr(iPr)Cl2 + Cl⁻", "note": "Zr(iPr)Cl2 has 2 further Zr–H contacts at a bonding distance (2.34, 2.35 Å).", "ωB97M-V": 1.45, "PBE0-D3(BJ)": 1.5, "r²SCAN-D4": 1.49, "B2GP-PLYP-D3(BJ)": 1.62, "CCSD(T)": 1.54}, {"member": "e⁻ + Hf(iPr)Cl3 → Hf(iPr)Cl2 + Cl⁻", "ωB97M-V": 1.85, "PBE0-D3(BJ)": 1.85, "r²SCAN-D4": 1.83, "B2GP-PLYP-D3(BJ)": 1.98, "CCSD(T)": 1.9}, {"member": "e⁻ + V(iPr)Cl3 → V(iPr)Cl2 + Cl⁻", "note": "V(iPr)Cl2 has 1 further V–C contact at a bonding distance (2.35 Å) and 1 further V–H contact at a bonding distance (1.95 Å). ωB97M-V is 0.37 eV from CCSD(T) for this value, so the main value is unsure. In the reference determinant of B2GP-PLYP-D3(BJ), V(iPr)Cl3 is a mixture of spins (⟨S²⟩ is 1.06, against 0.75 for a pure doublet), which makes B2GP-PLYP-D3(BJ) less sure.", "ωB97M-V": -0.34, "PBE0-D3(BJ)": -0.13, "r²SCAN-D4": 0.17, "B2GP-PLYP-D3(BJ)": -0.2, "CCSD(T)": 0.04}, {"member": "e⁻ + Si(iPr)Cl3 → Si(iPr)Cl2 + Cl⁻", "ωB97M-V": 1.3, "PBE0-D3(BJ)": 1.17, "r²SCAN-D4": 1.11, "B2GP-PLYP-D3(BJ)": 1.23, "CCSD(T)": 1.28}, {"member": "e⁻ + Ge(iPr)Cl3 → Ge(iPr)Cl2 + Cl⁻", "ωB97M-V": 0.43, "PBE0-D3(BJ)": 0.43, "r²SCAN-D4": 0.36, "B2GP-PLYP-D3(BJ)": 0.49, "CCSD(T)": 0.53}], "agreement": {"margin": 0.05, "all methods": {"on_each_member's_sign": {"agree": 5, "disagree": 1}, "on_each_pair's_order": {"agree": 15, "disagree": 0}}, "PBE0-D3(BJ) against ωB97M-V": {"on_each_member's_sign": {"agree": 6, "disagree": 0}, "on_each_pair's_order": {"agree": 15, "disagree": 0}, "mean_difference": 0.0483, "mean_absolute_difference_as_percent_of_the_mean_size": 9.3, "mean_absolute_difference_in_changes_between_members_as_percent_of_their_mean_size": 15.1}, "r²SCAN-D4 against ωB97M-V": {"on_each_member's_sign": {"agree": 5, "disagree": 1}, "on_each_pair's_order": {"agree": 15, "disagree": 0}, "mean_difference": 0.112, "mean_absolute_difference_as_percent_of_the_mean_size": 20.8, "mean_absolute_difference_in_changes_between_members_as_percent_of_their_mean_size": 33.6}, "B2GP-PLYP-D3(BJ) against ωB97M-V": {"on_each_member's_sign": {"agree": 6, "disagree": 0}, "on_each_pair's_order": {"agree": 15, "disagree": 0}, "mean_difference": 0.138, "mean_absolute_difference_as_percent_of_the_mean_size": 16.4, "mean_absolute_difference_in_changes_between_members_as_percent_of_their_mean_size": 18.2}, "CCSD(T) against ωB97M-V": {"on_each_member's_sign": {"agree": 5, "disagree": 0, "too_close_to_tell": 1}, "on_each_pair's_order": {"agree": 15, "disagree": 0}, "mean_difference": 0.16, "mean_absolute_difference_as_percent_of_the_mean_size": 16.9, "mean_absolute_difference_in_changes_between_members_as_percent_of_their_mean_size": 19.9}}}, {"quantity": "the threshold at 0 K of dissociative ionisation, in eV", "methods_and_checks": ["A threshold is the least energy that an electron has to bring for the parts at rest, with no barrier or resonance calculated, and a negative one means that the step gives out energy. Single points in PySCF, in a triple-zeta basis with diffuse functions (quadruple zeta for CCSD(T)), on ωB97X-D3(BJ) structures, with a shared spin–orbit shift and, unless the value is vertical, zero-point energy. A member may never have been made. Each ion has the lowest form that any start reached. Other isomers weren't searched for, and may lie lower. The check that follows covers only the members that are marked as within it. On 16 measured thresholds of dissociative ionisation (of halomethanes, three hydrides and three carbonyls), ωB97M-V is off by a mean of 0.25 eV (2.1%), which passes the limit of 3% that was set beforehand, as do its trends."], "members": [{"member": "e⁻ + Ti(iPr)Cl3 → Ti(iPr)Cl2⁺ + Cl + 2 e⁻", "ωB97M-V": 11.67, "PBE0-D3(BJ)": 11.63, "r²SCAN-D4": 11.72, "B2GP-PLYP-D3(BJ)": 11.72, "CCSD(T)": 11.77}, {"member": "e⁻ + Zr(iPr)Cl3 → Zr(iPr)Cl2⁺ + Cl + 2 e⁻", "ωB97M-V": 11.6, "PBE0-D3(BJ)": 11.52, "r²SCAN-D4": 11.6, "B2GP-PLYP-D3(BJ)": 11.64, "CCSD(T)": 11.66}, {"member": "e⁻ + Hf(iPr)Cl3 → Hf(iPr)Cl2⁺ + Cl + 2 e⁻", "ωB97M-V": 12.02, "PBE0-D3(BJ)": 11.95, "r²SCAN-D4": 12.01, "B2GP-PLYP-D3(BJ)": 12.03, "CCSD(T)": 12.03}, {"member": "e⁻ + V(iPr)Cl3 → V(iPr)Cl2⁺ + Cl + 2 e⁻", "note": "In the reference determinant of B2GP-PLYP-D3(BJ), V(iPr)Cl3 is a mixture of spins (⟨S²⟩ is 1.06, against 0.75 for a pure doublet), which makes B2GP-PLYP-D3(BJ) less sure. In the reference determinant of B2GP-PLYP-D3(BJ), V(iPr)Cl2⁺ is a mixture of spins (⟨S²⟩ is 1.08, against 0.75 for a pure doublet), which makes B2GP-PLYP-D3(BJ) less sure.", "ωB97M-V": 11.4, "PBE0-D3(BJ)": 11.34, "r²SCAN-D4": 11.39, "B2GP-PLYP-D3(BJ)": 11.38, "CCSD(T)": 11.39}, {"member": "e⁻ + Si(iPr)Cl3 → Si(iPr)Cl2⁺ + Cl + 2 e⁻", "ωB97M-V": 11.86, "PBE0-D3(BJ)": 11.83, "r²SCAN-D4": 11.86, "B2GP-PLYP-D3(BJ)": 11.8, "CCSD(T)": 11.9}, {"member": "e⁻ + Ge(iPr)Cl3 → Ge(iPr)Cl2⁺ + Cl + 2 e⁻", "ωB97M-V": 11.45, "PBE0-D3(BJ)": 11.39, "r²SCAN-D4": 11.43, "B2GP-PLYP-D3(BJ)": 11.41, "CCSD(T)": 11.5}], "agreement": {"margin": 0.05, "all methods": {"on_each_member's_sign": {"agree": 6, "disagree": 0}, "on_each_pair's_order": {"agree": 14, "disagree": 0, "too_close_to_tell": 1}}, "PBE0-D3(BJ) against ωB97M-V": {"on_each_member's_sign": {"agree": 6, "disagree": 0}, "on_each_pair's_order": {"agree": 14, "disagree": 0, "too_close_to_tell": 1}, "mean_difference": -0.0567, "mean_absolute_difference_as_percent_of_the_mean_size": 0.5, "mean_absolute_difference_in_changes_between_members_as_percent_of_their_mean_size": 7.7}, "r²SCAN-D4 against ωB97M-V": {"on_each_member's_sign": {"agree": 6, "disagree": 0}, "on_each_pair's_order": {"agree": 14, "disagree": 0, "too_close_to_tell": 1}, "mean_difference": 0.00167, "mean_absolute_difference_as_percent_of_the_mean_size": 0.1, "mean_absolute_difference_in_changes_between_members_as_percent_of_their_mean_size": 8.9}, "B2GP-PLYP-D3(BJ) against ωB97M-V": {"on_each_member's_sign": {"agree": 6, "disagree": 0}, "on_each_pair's_order": {"agree": 14, "disagree": 0, "too_close_to_tell": 1}, "mean_difference": -0.00333, "mean_absolute_difference_as_percent_of_the_mean_size": 0.3, "mean_absolute_difference_in_changes_between_members_as_percent_of_their_mean_size": 18.6}, "CCSD(T) against ωB97M-V": {"on_each_member's_sign": {"agree": 6, "disagree": 0}, "on_each_pair's_order": {"agree": 14, "disagree": 0, "too_close_to_tell": 1}, "mean_difference": 0.0417, "mean_absolute_difference_as_percent_of_the_mean_size": 0.4, "mean_absolute_difference_in_changes_between_members_as_percent_of_their_mean_size": 16.1}}}, {"quantity": "the threshold at 0 K of dissociative attachment, with the electron on what remains, in eV", "methods_and_checks": ["A threshold is the least energy that an electron has to bring for the parts at rest, with no barrier or resonance calculated, and a negative one means that the step gives out energy. Single points in PySCF, in a triple-zeta basis with diffuse functions (quadruple zeta for CCSD(T)), on ωB97X-D3(BJ) structures, with a shared spin–orbit shift and, unless the value is vertical, zero-point energy. A member may never have been made. Each ion has the lowest form that any start reached. Other isomers weren't searched for, and may lie lower. Thresholds of attachment aren't checked against measurements."], "members": [{"member": "e⁻ + Ti(iPr)Cl3 → Ti(iPr)Cl2⁻ (rearranged) + Cl", "note": "Ti(iPr)Cl2⁻ has 1 stretched or broken Ti–H bond (3.26 Å). So this value isn't comparable with an intact ion's. ωB97M-V is 0.48 eV from CCSD(T) for this value, so the main value is unsure. CCSD(T) is unsure, since its triples move it by 0.75 eV for this value.", "ωB97M-V": 2.62, "PBE0-D3(BJ)": 2.83, "r²SCAN-D4": 3.25, "B2GP-PLYP-D3(BJ)": 3.09, "CCSD(T)": 3.1}, {"member": "e⁻ + Zr(iPr)Cl3 → Zr(iPr)Cl2⁻ (rearranged) + Cl", "note": "Zr(iPr)Cl2⁻ has 2 stretched or broken Zr–H bonds (3.25, 3.30 Å). So this value isn't comparable with an intact ion's. The methods disagree on the spin of Zr(iPr)Cl2⁻: the triplet is lower in PBE0-D3(BJ), by up to 0.02 eV. The relaxed Zr(iPr)Cl2⁻ is taken as the singlet in every method. In ωB97M-V, Zr(iPr)Cl2⁻ is a mixture of spins (⟨S²⟩ is 0.24, against 0.00 for a pure singlet), and no energy is corrected for that.", "ωB97M-V": 4.13, "PBE0-D3(BJ)": 4.2, "r²SCAN-D4": 4.23, "B2GP-PLYP-D3(BJ)": 4.29, "CCSD(T)": 4.11}, {"member": "e⁻ + Hf(iPr)Cl3 → Hf(iPr)Cl2⁻ + Cl", "ωB97M-V": 4.46, "PBE0-D3(BJ)": 4.53, "r²SCAN-D4": 4.66, "B2GP-PLYP-D3(BJ)": 4.49, "CCSD(T)": 4.28}, {"member": "e⁻ + V(iPr)Cl3 → V(iPr)Cl2⁻ (rearranged) + Cl", "note": "V(iPr)Cl2⁻ has 1 stretched or broken V–H bond (3.16 Å). So this value isn't comparable with an intact ion's. ωB97M-V is 0.46 eV from CCSD(T) for this value, so the main value is unsure. CCSD(T) is unsure, since its triples move it by 0.90 eV for this value. Its own record has more doubts.", "ωB97M-V": 1.2, "PBE0-D3(BJ)": 1.45, "r²SCAN-D4": 1.98, "B2GP-PLYP-D3(BJ)": 1.34, "CCSD(T)": 1.66}, {"member": "e⁻ + Si(iPr)Cl3 → Si(iPr)Cl2⁻ + Cl", "ωB97M-V": 2.55, "PBE0-D3(BJ)": 2.59, "r²SCAN-D4": 2.65, "B2GP-PLYP-D3(BJ)": 2.57, "CCSD(T)": 2.53}, {"member": "e⁻ + Ge(iPr)Cl3 → Ge(iPr)Cl2⁻ + Cl", "ωB97M-V": 1.12, "PBE0-D3(BJ)": 1.23, "r²SCAN-D4": 1.21, "B2GP-PLYP-D3(BJ)": 1.19, "CCSD(T)": 1.17}], "agreement": {"margin": 0.05, "all methods": {"on_each_member's_sign": {"agree": 6, "disagree": 0}, "on_each_pair's_order": {"agree": 15, "disagree": 0}}, "PBE0-D3(BJ) against ωB97M-V": {"on_each_member's_sign": {"agree": 6, "disagree": 0}, "on_each_pair's_order": {"agree": 15, "disagree": 0}, "mean_difference": 0.125, "mean_absolute_difference_as_percent_of_the_mean_size": 4.7, "mean_absolute_difference_in_changes_between_members_as_percent_of_their_mean_size": 5.9}, "r²SCAN-D4 against ωB97M-V": {"on_each_member's_sign": {"agree": 6, "disagree": 0}, "on_each_pair's_order": {"agree": 15, "disagree": 0}, "mean_difference": 0.317, "mean_absolute_difference_as_percent_of_the_mean_size": 11.8, "mean_absolute_difference_in_changes_between_members_as_percent_of_their_mean_size": 20.1}, "B2GP-PLYP-D3(BJ) against ωB97M-V": {"on_each_member's_sign": {"agree": 6, "disagree": 0}, "on_each_pair's_order": {"agree": 15, "disagree": 0}, "mean_difference": 0.148, "mean_absolute_difference_as_percent_of_the_mean_size": 5.5, "mean_absolute_difference_in_changes_between_members_as_percent_of_their_mean_size": 10.6}, "CCSD(T) against ωB97M-V": {"on_each_member's_sign": {"agree": 6, "disagree": 0}, "on_each_pair's_order": {"agree": 15, "disagree": 0}, "mean_difference": 0.128, "mean_absolute_difference_as_percent_of_the_mean_size": 7.5, "mean_absolute_difference_in_changes_between_members_as_percent_of_their_mean_size": 18.8}}}]}